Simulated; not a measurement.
{"material": "amorphous Ti₀.₇Al₀.₃O₁.₈₅ on Si", "family": "amorphous insulators on silicon, germanium and other cubic channels", "design": {"channel": "Si", "host": "Ti", "guest": "Al", "share": 0.3, "nitrogen": 0}, "what": "one cell of amorphous Ti₀.₇Al₀.₃O₁.₈₅", "formula": "Al12Ti28O74", "method": "Quenched from the melt with the learned potential PET-MAD, which also gave the vibrations, and relaxed with its cell in r²SCAN (our DFT code). The gap with vibrations is from one snapshot, so its difference from the gap at rest is noisy. A gap is at Γ. It passes over one filled level for every 20 anions, and up to as many empty ones that are spread over fewer than ten atoms. The number of empty levels that are passed over is 1 in r²SCAN, 1 in HSE06, and in dielectric-dependent PBE0 1 at rest and 3 in the snapshot. So those four gaps may not all end on the same level. With 1 empty level passed over in each, and the same filled ones, the gaps would be 3.57, 4.79, 5.79 and 5.24 eV. Our DFT code is version 0.2.0, and VASP is version 6.6.1, in our patched build r10. PET-MAD gives forces in two ways, as the gradient of its energy and by a quicker direct prediction, which needn't agree with it. This cell was quenched with the gradient, and the glasses in the method's own check against measurements with the direct forces. The optical permittivity is from r²SCAN in VASP.", "check_against_measurements": {"summary": "This method failed its check, against internal photoemission from one group on 12 channels and photoemission from seven groups on silicon. Between channels, a change in the insulator's conduction edge over the channel's valence edge was 0.68 eV off (root mean square), where 0.5 was allowed and predicting no change gives 0.70. A change of insulator was 0.69 eV off for electrons, against 0.64, and 0.87 for holes, against 0.92. Without silica, both were about twice as far off as predicting no change. Against internal photoemission, the conduction edges of insulators other than silica lay 0.5 eV too low on silicon, on average, and 0.5 eV too high on germanium. Barriers for holes were 0.7 eV too high on average, and Al₂O₃'s and HfO₂'s on silicon 0.9 to 2.3 eV too high. Nine of the alloy channels weren't compared, SiGe among them. The channel's gap, which the barrier for electrons subtracts, is unchecked, as are the density, the permittivity and the bonds.", "properties": {}}, "caveats": ["By our own rule, a cell is partly crystallised if its cations' strongest Bragg peak is over half a perfect crystal's. Glassy ones have 0.15 to 0.4 of it, and some lie between.", "The hybrid's gaps of these glasses can miss those of real films by about 2 eV either way. Silica's is 9.9 eV against a measured 8.9 (Afanas'ev and Stesmans, 2000)."], "quench_ps": 15.0, "partly_crystallised": false, "density_g_cm3": 2.941, "optical_permittivity_zz": 3.668, "gap_ev": {"r2scan": 3.573, "hse06": 4.793, "dielectric_dependent_pbe0": 5.787, "dielectric_dependent_pbe0_with_vibrations": 5.49}, "cations": {"Al": {"anions_around": 4.333, "median_bond_angstrom": 1.791}, "Ti": {"anions_around": 4.893, "median_bond_angstrom": 1.87}}, "largest_force_left_ev_angstrom": 0.051, "structure_from_learned_potential": {"lattice_angstrom": [[11.732, 0.0, 0.0], [0.0, 11.732, 0.0], [0.0, 0.0, 11.732]], "sites_fractional": [["O", 0.0483, 0.7075, 0.7781], ["O", 0.6228, 0.6426, 0.6837], ["O", 0.9946, 0.8919, 0.6647], ["Ti", 0.8928, 0.7681, 0.1964], ["Al", 0.1402, 0.2164, 0.6573], ["O", 0.1839, 0.882, 0.5163], ["O", 0.7588, 0.3947, 0.0422], ["Ti", 0.371, 0.4523, 0.2734], ["Ti", 0.607, 0.8157, 0.3349], ["O", 0.9917, 0.2333, 0.6168], ["Al", 0.1169, 0.0118, 0.4775], ["O", 0.3217, 0.7518, 0.0848], ["O", 0.748, 0.8357, 0.7545], ["Al", 0.7062, 0.6262, 0.8101], ["Ti", 0.3595, 0.0895, 0.5491], ["Al", 0.3606, 0.3583, 0.5565], ["Ti", 0.8863, 0.1271, 0.5692], ["O", 0.4566, 0.7777, 0.362], ["Ti", 0.1748, 0.6283, 0.0577], ["O", 0.9109, 0.388, 0.8815], ["O", 0.6606, 0.2358, 0.897], ["O", 0.4311, 0.4139, 0.9064], ["Ti", 0.7444, 0.3631, 0.8927], ["Ti", 0.5293, 0.0947, 0.2467], ["O", 0.0307, 0.5785, 0.985], ["O", 0.624, 0.3803, 0.5007], ["O", 0.8572, 0.6341, 0.8196], ["Al", 0.8752, 0.9167, 0.751], ["O", 0.6645, 0.8276, 0.4792], ["Ti", 0.1165, 0.805, 0.6465], ["O", 0.5801, 0.1873, 0.3579], ["O", 0.7644, 0.4167, 0.2947], ["O", 0.6451, 0.7063, 0.9226], ["O", 0.4294, 0.2293, 0.5242], ["O", 0.3862, 0.0356, 0.6856], ["Ti", 0.6414, 0.4652, 0.3739], ["Ti", 0.6334, 0.8623, 0.8558], ["O", 0.052, 0.0891, 0.9674], ["O", 0.1326, 0.3534, 0.9944], ["O", 0.658, 0.0253, 0.862], ["O", 0.3514, 0.5942, 0.2441], ["O", 0.3731, 0.7567, 0.5699], ["O", 0.6059, 0.1613, 0.651], ["Ti", 0.3878, 0.7629, 0.7183], ["O", 0.5918, 0.1151, 0.1115], ["O", 0.7462, 0.7942, 0.234], ["O", 0.2085, 0.3373, 0.5818], ["O", 0.649, 0.613, 0.4199], ["O", 0.0065, 0.7749, 0.3406], ["O", 0.4995, 0.8484, 0.7831], ["Ti", 0.1135, 0.3494, 0.1842], ["Ti", 0.9689, 0.7125, 0.9103], ["O", 0.2482, 0.8469, 0.7454], ["O", 0.9647, 0.3922, 0.1307], ["Ti", 0.246, 0.8629, 0.0109], ["O", 0.8373, 0.662, 0.5785], ["O", 0.1824, 0.1087, 0.7685], ["O", 0.3071, 0.3663, 0.1534], ["O", 0.0909, 0.5292, 0.4166], ["Al", 0.2833, 0.996, 0.7834], ["Ti", 0.2237, 0.0833, 0.2113], ["O", 0.9319, 0.8876, 0.8915], ["Al", 0.0036, 0.4301, 0.987], ["O", 0.9148, 0.6017, 0.2344], ["O", 0.8307, 0.0546, 0.7049], ["O", 0.1443, 0.1952, 0.1501], ["O", 0.1381, 0.5177, 0.1864], ["O", 0.2639, 0.5324, 0.9867], ["O", 0.976, 0.908, 0.1623], ["O", 0.972, 0.0388, 0.485], ["O", 0.076, 0.6753, 0.579], ["O", 0.3182, 0.4268, 0.4246], ["Ti", 0.4847, 0.4949, 0.787], ["Ti", 0.3066, 0.377, 0.9941], ["Ti", 0.9582, 0.6152, 0.667], ["Ti", 0.7013, 0.1522, 0.766], ["O", 0.1286, 0.7688, 0.9689], ["O", 0.8235, 0.0609, 0.0332], ["Al", 0.3878, 0.7379, 0.2272], ["Ti", 0.8121, 0.4767, 0.1636], ["O", 0.3143, 0.9666, 0.9251], ["Al", 0.3354, 0.8387, 0.447], ["O", 0.8033, 0.2783, 0.7445], ["Al", 0.1653, 0.4053, 0.45], ["O", 0.2623, 0.8093, 0.3109], ["O", 0.2925, 0.2276, 0.939], ["O", 0.6536, 0.4824, 0.8315], ["Al", 0.6757, 0.0426, 0.0144], ["Ti", 0.9501, 0.9857, 0.0192], ["O", 0.1423, 0.0146, 0.3294], ["Ti", 0.1459, 0.2007, 0.906], ["O", 0.196, 0.9498, 0.1312], ["O", 0.7115, 0.5907, 0.1299], ["O", 0.4346, 0.4258, 0.6635], ["O", 0.0902, 0.2922, 0.787], ["O", 0.1206, 0.3233, 0.3328], ["O", 0.4, 0.6248, 0.7873], ["O", 0.5371, 0.7434, 0.1718], ["Ti", 0.6911, 0.6915, 0.5517], ["O", 0.1134, 0.7223, 0.1788], ["O", 0.1984, 0.1185, 0.5464], ["O", 0.5209, 0.4347, 0.2827], ["Ti", 0.0572, 0.6136, 0.2961], ["Ti", 0.6641, 0.7345, 0.0872], ["Al", 0.9481, 0.3356, 0.7377], ["O", 0.6542, 0.8906, 0.0218], ["O", 0.868, 0.7413, 0.0488], ["O", 0.371, 0.1092, 0.2316], ["Ti", 0.1158, 0.8581, 0.2651], ["O", 0.9663, 0.4665, 0.6663], ["O", 0.3848, 0.9826, 0.4487], ["O", 0.7683, 0.185, 0.4934], ["O", 0.5849, 0.9575, 0.2901], ["Ti", 0.6168, 0.2263, 0.503]]}, "structure_after_r2scan": {"lattice_angstrom": [[11.572, 0.073, -0.095], [0.073, 11.901, 0.202], [-0.095, 0.202, 11.68]], "sites_fractional": [["O", 0.051, 0.7092, 0.7778], ["O", 0.6254, 0.6516, 0.681], ["O", 0.9933, 0.8924, 0.6585], ["Ti", 0.8925, 0.7623, 0.1946], ["Al", 0.1429, 0.214, 0.6597], ["O", 0.1806, 0.8836, 0.511], ["O", 0.7551, 0.3922, 0.0433], ["Ti", 0.3644, 0.457, 0.2756], ["Ti", 0.6071, 0.8139, 0.3307], ["O", 0.9939, 0.2404, 0.6145], ["Al", 0.1143, 0.0153, 0.4747], ["O", 0.3215, 0.7502, 0.0862], ["O", 0.7487, 0.8452, 0.7529], ["Al", 0.7051, 0.6282, 0.8105], ["Ti", 0.3607, 0.0906, 0.5458], ["Al", 0.367, 0.3568, 0.56], ["Ti", 0.887, 0.1378, 0.5682], ["O", 0.4575, 0.7763, 0.3659], ["Ti", 0.1791, 0.6275, 0.0666], ["O", 0.9114, 0.3906, 0.8815], ["O", 0.6589, 0.2393, 0.8922], ["O", 0.4308, 0.4084, 0.9135], ["Ti", 0.7447, 0.3631, 0.8936], ["Ti", 0.5278, 0.0933, 0.2409], ["O", 0.0331, 0.5794, 0.9881], ["O", 0.6135, 0.3828, 0.4929], ["O", 0.8578, 0.6361, 0.8189], ["Al", 0.8779, 0.9218, 0.7477], ["O", 0.6692, 0.8266, 0.4742], ["Ti", 0.1175, 0.806, 0.6443], ["O", 0.5766, 0.1846, 0.3522], ["O", 0.7643, 0.416, 0.2974], ["O", 0.6452, 0.7091, 0.9201], ["O", 0.4304, 0.2297, 0.5213], ["O", 0.3886, 0.039, 0.6853], ["Ti", 0.639, 0.4708, 0.3683], ["Ti", 0.6341, 0.8663, 0.8523], ["O", 0.0557, 0.0848, 0.9697], ["O", 0.134, 0.3545, 0.9942], ["O", 0.6542, 0.0279, 0.8592], ["O", 0.3405, 0.599, 0.2487], ["O", 0.3686, 0.7557, 0.5717], ["O", 0.6102, 0.1657, 0.6461], ["Ti", 0.3885, 0.7595, 0.7203], ["O", 0.5907, 0.1132, 0.1051], ["O", 0.7447, 0.7896, 0.2297], ["O", 0.215, 0.3321, 0.5871], ["O", 0.6492, 0.615, 0.415], ["O", 0.0028, 0.7674, 0.3417], ["O", 0.4971, 0.8494, 0.7796], ["Ti", 0.1157, 0.347, 0.1895], ["Ti", 0.9705, 0.7127, 0.9104], ["O", 0.2499, 0.8493, 0.7454], ["O", 0.9647, 0.3947, 0.1309], ["Ti", 0.2439, 0.8617, 0.0113], ["O", 0.842, 0.6626, 0.574], ["O", 0.1867, 0.1087, 0.7728], ["O", 0.3022, 0.3624, 0.1627], ["O", 0.0868, 0.5226, 0.4245], ["Al", 0.2877, 0.994, 0.7833], ["Ti", 0.2179, 0.0776, 0.205], ["O", 0.9364, 0.8893, 0.8886], ["Al", 0.0048, 0.4337, 0.9871], ["O", 0.9131, 0.5979, 0.2346], ["O", 0.8356, 0.0614, 0.7054], ["O", 0.1375, 0.1958, 0.152], ["O", 0.1381, 0.5139, 0.1936], ["O", 0.2674, 0.5309, 0.998], ["O", 0.9735, 0.9019, 0.1629], ["O", 0.9689, 0.0485, 0.4847], ["O", 0.082, 0.6771, 0.5794], ["O", 0.3192, 0.4284, 0.4285], ["Ti", 0.4833, 0.4896, 0.7938], ["Ti", 0.3048, 0.3741, 0.0016], ["Ti", 0.9633, 0.6172, 0.6682], ["Ti", 0.7039, 0.1564, 0.7656], ["O", 0.126, 0.7673, 0.9723], ["O", 0.8236, 0.0565, 0.027], ["Al", 0.3871, 0.7379, 0.2316], ["Ti", 0.8121, 0.4733, 0.1633], ["O", 0.3182, 0.9631, 0.9269], ["Al", 0.3355, 0.8417, 0.4472], ["O", 0.8063, 0.2805, 0.7434], ["Al", 0.1658, 0.4008, 0.455], ["O", 0.2639, 0.8133, 0.3102], ["O", 0.2944, 0.2249, 0.9518], ["O", 0.6526, 0.4863, 0.8327], ["Al", 0.6735, 0.0377, 0.0121], ["Ti", 0.952, 0.981, 0.0168], ["O", 0.1361, 0.0121, 0.3253], ["Ti", 0.1486, 0.1982, 0.9099], ["O", 0.1897, 0.9455, 0.1287], ["O", 0.7115, 0.5889, 0.127], ["O", 0.439, 0.4224, 0.6683], ["O", 0.0918, 0.2895, 0.7886], ["O", 0.1235, 0.3197, 0.339], ["O", 0.4021, 0.6212, 0.7918], ["O", 0.5355, 0.7407, 0.174], ["Ti", 0.6931, 0.6903, 0.5464], ["O", 0.1151, 0.7181, 0.1863], ["O", 0.1967, 0.1166, 0.5466], ["O", 0.5168, 0.4443, 0.274], ["Ti", 0.0563, 0.6082, 0.3005], ["Ti", 0.6619, 0.7328, 0.0848], ["Al", 0.9502, 0.3389, 0.7378], ["O", 0.6523, 0.8885, 0.0195], ["O", 0.867, 0.7411, 0.0452], ["O", 0.3669, 0.1032, 0.2255], ["Ti", 0.1115, 0.8547, 0.2693], ["O", 0.9726, 0.4704, 0.669], ["O", 0.3844, 0.9828, 0.4495], ["O", 0.7711, 0.2002, 0.4852], ["O", 0.5817, 0.9555, 0.2842], ["Ti", 0.6157, 0.2296, 0.4951]]}, "run_times": ["r²SCAN and HSE06 on the channel's crystal in our DFT code (8 atoms): 26 s on 16 vCPUs (Intel Xeon).", "melt and quench of the insulator on the channel with PET-MAD, 10 runs (218 atoms): 627 to 1,210 s each on 16 vCPUs (AMD EPYC, Intel Xeon).", "r²SCAN relaxation of the stack in our DFT code, 10 runs (218 atoms): 109 to 394 s each on 16 vCPUs (AMD EPYC, Intel Xeon).", "melt, quench and vibrations of the glass with PET-MAD, on its energy's gradient, 6 runs (114 atoms): 4,438 to 4,756 s each on 4 vCPUs (AMD EPYC).", "r²SCAN relaxation of the glass in our DFT code, 6 runs (114 atoms): 216 to 550 s each on 16 vCPUs (AMD EPYC, Intel Xeon).", "levels of the glass in our DFT code, once with HSE06 and twice with dielectric-dependent PBE0, 6 runs (114 atoms): 362 to 529 s each on 16 vCPUs (AMD EPYC, Intel Xeon)."]}